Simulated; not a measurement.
{"formula": "Na3OsN2", "space_group": "P2_1/c", "property": "relaxed structure and formation energy", "method": {"name": "r²SCAN", "program": "dft", "known_error": "On compounds other than oxides and halides in our tests, it missed measured formation enthalpies by 0.06 eV per atom and volumes by 1.6% on average. Its competing phases and elements may have used any of our builds. Put on one zero, their energies agreed within 0.13 meV per atom in nine of ten, but about one magnetic run in fifty ended in another state."}, "notes": ["The values with spin–orbit coupling rest on a further run, with no atom moved. All the others leave it out.", "The hull is built from a list of measured and predicted phases of these elements, in the same method. Most of those were relaxed by a learned potential and then loosely by DFT, which in a few left the potential's cell as it was.", "In our tests the cohesive energies of 22 transition metals missed by 0.4 eV per atom on average, and a compound carries its elements' errors in proportion.", "A label such as Na1 counts that element's sites, in the structure's order.", "The formation energy is relative to bcc Na, hcp Os and N₂ molecules.", "Our list of phases has no other structure of this formula, so none was compared."], "values": {"formation_energy_eV_per_atom": -0.158, "energy_above_hull_meV_per_atom": 49, "cohesive_energy_eV_per_atom": 3.65, "band_gap_eV": 0.94, "gap_is_direct": false, "least_direct_gap_eV": 1.01, "density_g_per_cm3": 4.71, "volume_Å3_per_atom": 16.87, "magnetic_order": "none", "list_of_orders": [{"order": "spins opposed in none of the Os–Os pairs at 5.17 Å, all at 5.61 Å and all at 6.86 Å (0.3 μB on Os)", "energy_meV_per_magnetic_atom": -1.6}, {"order": "spins opposed in all of the Os–Os pairs at 5.17 Å, all at 5.61 Å and all at 6.86 Å (0.3 μB on Os)", "energy_meV_per_magnetic_atom": -1.1}, {"order": "spins opposed in half of the Os–Os pairs at 5.17 Å, all at 5.61 Å and all at 6.86 Å (0.3 μB on Os)", "energy_meV_per_magnetic_atom": -1.1}, {"order": "spins opposed in all of the Os–Os pairs at 5.17 Å, none at 5.61 Å and none at 6.86 Å (0.3 μB on Os)", "energy_meV_per_magnetic_atom": -1.0}, {"order": "parallel spins (0.3 μB on Os)", "energy_meV_per_magnetic_atom": 0}], "formation_energy_with_spin_orbit_eV_per_atom": -0.153, "band_gap_with_spin_orbit_eV": 0.85, "least_direct_gap_with_spin_orbit_eV": 0.91, "dimensions_of_bonding": 3, "is_polar": false, "nearest_neighbours_Å": {"Os–N": 1.76, "Na–N": 2.42}, "neighbours": {"Na1": "2 N at 2.43 and 2.54 Å (97° apart) [1 more N at 3.38 Å]", "Na2": "4 N at 2.59 to 2.63 Å [NaN₄, with angles of 87 to 130°]", "Na3": "4 N (1 at 2.42, 2 at 2.44 and 1 at 2.48 Å) [NaN₄, with angles of 95 to 139°]", "Os": "2 N at 1.76 and 1.77 Å (135° apart) and 1 Os at 2.80 Å", "N1": "1 Os at 1.77 Å and 5 Na at 2.43 to 2.61 Å", "N2": "1 Os at 1.76 Å and 5 Na at 2.42 to 2.63 Å"}, "shortest_distances_of_other_pairs_Å": {"Na–Na": 2.89, "Na–Os": 2.98}, "lowest_mixture_of_other_formulas": [{"formula": "Na3OsN3", "space_group": "Cmcm", "share_of_atoms": 0.778, "formation_energy_eV_per_atom": -0.265, "structure_is_by_analogy": true}, {"formula": "Na", "share_of_atoms": 0.167}, {"formula": "Os", "share_of_atoms": 0.056}], "energy_above_that_mixture_meV_per_atom": 49}, "structure": {"cell": {"a": 5.654, "b": 8.664, "c": 9.007, "beta": 113.39}, "sites": [["Na", "4e", 0.203, 0.0957, 0.1625], ["Na", "4e", 0.2392, 0.7471, 0.2619], ["Na", "4e", 0.2625, 0.0372, 0.5255], ["Os", "4e", 0.3626, 0.1107, 0.8853], ["N", "4e", 0.0776, 0.0361, 0.7333], ["N", "4e", 0.4856, 0.7081, 0.0711]], "relaxed_in": "r²SCAN", "before_relaxation": {"source": "a calculated one from the Materials Project", "space_group": "P2_1/c", "cell": {"a": 5.733, "b": 8.772, "c": 9.092, "beta": 113.58}, "sites": [["Na", "4e", 0.2064, 0.094, 0.1615], ["Na", "4e", 0.239, 0.7464, 0.2627], ["Na", "4e", 0.2638, 0.0368, 0.5262], ["Os", "4e", 0.3624, 0.1099, 0.885], ["N", "4e", 0.077, 0.0343, 0.7342], ["N", "4e", 0.4864, 0.7091, 0.0707]]}}, "notes_on_the_results": {"notes": ["DFT reaches this structure both by itself and after a learned potential has taken the relaxation's first steps. No distortion of lower symmetry was looked for, except any that an order of spins or orbitals brings, so the crystal may be unstable against one.", "Through its 2 N, Na1 shares an edge with 1 Na, and corners with 6 Na (Na–N–Na 77 to 161°). Through its 4 N, Na2 shares edges with 2 Na, and corners with 12 Na (Na–N–Na 77 to 161°). Through its 4 N, Na3 shares edges with 5 Na, and corners with 6 Na (Na–N–Na 81 to 148°). That count leaves out Os.", "This is the lowest state found from 16 collinear starts. The list's distances and energies, per Os, are from rougher runs with fewer k-points, on the structure relaxed from parallel spins. With the two compared states relaxed and with the full k-points, this state lies 168 meV per Os below parallel spins. The list leaves out further states, from −1.0 up.", "The band gap is indirect, from Γ to the zone-boundary point k = (0.5, 0, 0). The least direct gap lies at the zone-boundary point k = (0.5, 0, 0). Here k is in the reciprocal axes of the conventional cell.", "At its size, the gap in r²SCAN is typically 20 to 40% too narrow, by our tests, and can be under half the real one."]}, "run_times": {"relaxation_and_ground_state": ["The learned potential PET-MAD, first guess at the structure, which DFT may not use (24 atoms): 11 s on 4 vCPUs (AMD EPYC).", "r²SCAN single point, 4 runs (24 atoms): from 24 s (36 k-points) to 55 s (24 k-points, spin-polarised) on 4 vCPUs (Intel Xeon), summing to 2.6 min.", "r²SCAN single point, 23 runs: from 4 s (24 atoms, 36 k-points, spin-polarised, light settings) to 50 s (24 atoms, 160 k-points, spin-polarised) on 16 vCPUs, summing to 7.5 min.", "r²SCAN relaxation, 4 runs (24 atoms): from 10 s (48 k-points, 2 steps) to 37 s (48 k-points, spin-polarised, 8 steps) on 16 vCPUs (Intel Xeon), summing to 79 s.", "r²SCAN single point with band energies, 2 runs (24 atoms, 60 k-points): 18 s (bands at 41 k-points) and 22 s (bands at 124 k-points) on 16 vCPUs (Intel Xeon).", "r²SCAN+SOC single point with band energies (24 atoms, 36 k-points, bands at 14 k-points): 18 s on 16 vCPUs (Intel Xeon).", "Together these used 2.8 vCPU-hours."]}}